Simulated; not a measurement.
{"formula": "Rb2ZrTe3O12", "space_group": "R-3m", "property": "spin–orbit splittings at the band edges", "method": {"name": "r²SCAN with spin–orbit coupling", "program": "dft", "known_error": "In our tests on 11 semiconductors with no atom heavier than tellurium, r²SCAN's split-off energies were typically 5% under the measured ones (in Carrier and Wei, arXiv:cond-mat/0403409), while its gaps are usually too narrow, and its spin splittings have had only one test against measurement (Sakano et al., arXiv:1205.3005)."}, "notes": ["The bands, and so the gap, were made self-consistent with spin–orbit coupling, with no atom moved.", "The crystal has an inversion, which with time reversal keeps every level twofold, so no band's spins are split.", "Coordinates of k are in the reciprocal axes of the conventional cell.", "The remaining notes are on the crystal's structure and ground state.", "The gap in r²SCAN is typically 20 to 30% too narrow, by our tests."], "structure": {"cell": {"a": 7.23, "c": 18.184}, "sites": [["Rb", "6c", 0, 0, 0.3748], ["Zr", "3a", 0, 0, 0], ["Te", "9d", 0.5, 0, 0.5], ["O", "18h", 0.1315, 0.8685, 0.1877], ["O", "18h", 0.1347, 0.8653, 0.9339]], "relaxed_in": "r²SCAN", "starting_structure": "a calculated one from the Alexandria database"}, "values": {"r²SCAN_gap_without_the_coupling_eV": 2.51, "r²SCAN_gap_with_the_coupling_eV": 2.52, "valence_top_at": "near k = (0.17, 0, 1.42)", "conduction_bottom_at": "Γ", "valence_spin_splitting_meV": 0, "valence_spin_splitting_coefficient_α_eV_Å": 0, "conduction_spin_splitting_meV": 0, "conduction_spin_splitting_coefficient_α_eV_Å": 0}, "ground_state": {"method": "r²SCAN", "program": "dft", "energy_above_hull_meV_per_atom": 0, "magnetic_order": "none"}, "notes_on_the_results": {"notes": ["Without the coupling, neither edge is a threefold level that lies clear of the other bands, so no split-off energy is given."]}, "run_times": {"this_property": ["r²SCAN+SOC single point with band energies (18 atoms, 50 k-points, with a search for the band edges over many further k-points): 12 s on 16 vCPUs (AMD EPYC)."]}}